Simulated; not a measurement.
{"series": "an adatom's exchange into the top layer, as the crystal changes (dopant: Pb; face: (001)-2×1; cover: none; strain: that of growth on Si)", "what_changes": "the crystal", "about": "These values are gathered from the members' own records, and the series may have further members that aren't given here. A pair of members is compared in the methods that have both. The methods disagree on it if two put it in opposite orders, each by more than any stated margin, and it's otherwise too close to tell if one is within that margin. Signs are counted likewise. A percentage is null where the mean size is within the margin. Agreement between methods doesn't show that they're right.", "quantities": [{"quantity": "the barrier from the lowest earlier minimum on the surface to the saddle, in eV", "methods_and_checks": ["Plane-wave PAW DFT on slabs in the DFT code, with no zero-point terms. A learned potential proposed the structures, r²SCAN+rVV10 converged them, and any other method is a single point on those. This sort of step hasn't been checked against measurements. Where 17 of our saddles' energies from the gas were set against experiments, mostly for small molecules on silicon and metals, r²SCAN+rVV10 was off by 0.38 eV on average (70% of their mean size), and too low in 16. On the same structures the error was 0.30 eV (55%) in rev-vdW-DF2, 0.28 eV (51%) in RPBE. RPBE has no dispersion term, so can put a state that dispersion binds, as it does a large adsorbed molecule, far too high. The methods' agreement is therefore also counted without it."], "members": [{"member": "Si", "note": "No path was found."}, {"member": "Si₀.₅Ge₀.₅", "note": "Its own record lists a doubt. In one of its states a bare dimer is flat, and the methods disagree on what that costs. ", "r²SCAN+rVV10": 1.36, "HSE06-D3(BJ)": 1.22, "rev-vdW-DF2": 1.15, "RPBE": 1.27}, {"member": "Si₀.₇₅Ge₀.₂₅", "note": "Its own record lists a doubt. ", "r²SCAN+rVV10": 1.37, "HSE06-D3(BJ)": 1.5, "rev-vdW-DF2": 1.3, "RPBE": 1.31}], "agreement": {"margin": 0.03, "all methods but RPBE": {"on_each_member's_sign": {"agree": 2, "disagree": 0}, "on_each_pair's_order": {"agree": 0, "disagree": 0, "too_close_to_tell": 1}}, "all methods": {"on_each_member's_sign": {"agree": 2, "disagree": 0}, "on_each_pair's_order": {"agree": 0, "disagree": 0, "too_close_to_tell": 1}}, "HSE06-D3(BJ) against r²SCAN+rVV10": {"on_each_member's_sign": {"agree": 2, "disagree": 0}, "on_each_pair's_order": {"agree": 0, "disagree": 0, "too_close_to_tell": 1}, "mean_difference": -0.005, "mean_absolute_difference_as_percent_of_the_mean_size": 9.9, "mean_absolute_difference_in_changes_between_members_as_percent_of_their_mean_size": null}, "rev-vdW-DF2 against r²SCAN+rVV10": {"on_each_member's_sign": {"agree": 2, "disagree": 0}, "on_each_pair's_order": {"agree": 0, "disagree": 0, "too_close_to_tell": 1}, "mean_difference": -0.14, "mean_absolute_difference_as_percent_of_the_mean_size": 10.3, "mean_absolute_difference_in_changes_between_members_as_percent_of_their_mean_size": null}, "RPBE against r²SCAN+rVV10": {"on_each_member's_sign": {"agree": 2, "disagree": 0}, "on_each_pair's_order": {"agree": 0, "disagree": 0, "too_close_to_tell": 1}, "mean_difference": -0.075, "mean_absolute_difference_as_percent_of_the_mean_size": 5.5, "mean_absolute_difference_in_changes_between_members_as_percent_of_their_mean_size": null}}}, {"quantity": "the largest rise on the whole way from the reactants to the products, any desorption included, in eV", "methods_and_checks": ["Plane-wave PAW DFT on slabs in the DFT code, with no zero-point terms. A learned potential proposed the structures, r²SCAN+rVV10 converged them, and any other method is a single point on those. This sort of step hasn't been checked against measurements. Where 17 of our saddles' energies from the gas were set against experiments, mostly for small molecules on silicon and metals, r²SCAN+rVV10 was off by 0.38 eV on average (70% of their mean size), and too low in 16. On the same structures the error was 0.30 eV (55%) in rev-vdW-DF2, 0.28 eV (51%) in RPBE. RPBE has no dispersion term, so can put a state that dispersion binds, as it does a large adsorbed molecule, far too high. The methods' agreement is therefore also counted without it."], "members": [{"member": "Si", "note": "No path was found."}, {"member": "Si₀.₅Ge₀.₅", "note": "Its own record lists a doubt. In one of its states a bare dimer is flat, and the methods disagree on what that costs. ", "r²SCAN+rVV10": 1.36, "HSE06-D3(BJ)": 1.22, "rev-vdW-DF2": 1.15, "RPBE": 1.27}, {"member": "Si₀.₇₅Ge₀.₂₅", "note": "Its own record lists a doubt. ", "r²SCAN+rVV10": 1.37, "HSE06-D3(BJ)": 1.5, "rev-vdW-DF2": 1.3, "RPBE": 1.31}], "agreement": {"margin": 0.03, "all methods but RPBE": {"on_each_member's_sign": {"agree": 2, "disagree": 0}, "on_each_pair's_order": {"agree": 0, "disagree": 0, "too_close_to_tell": 1}}, "all methods": {"on_each_member's_sign": {"agree": 2, "disagree": 0}, "on_each_pair's_order": {"agree": 0, "disagree": 0, "too_close_to_tell": 1}}, "HSE06-D3(BJ) against r²SCAN+rVV10": {"on_each_member's_sign": {"agree": 2, "disagree": 0}, "on_each_pair's_order": {"agree": 0, "disagree": 0, "too_close_to_tell": 1}, "mean_difference": -0.005, "mean_absolute_difference_as_percent_of_the_mean_size": 9.9, "mean_absolute_difference_in_changes_between_members_as_percent_of_their_mean_size": null}, "rev-vdW-DF2 against r²SCAN+rVV10": {"on_each_member's_sign": {"agree": 2, "disagree": 0}, "on_each_pair's_order": {"agree": 0, "disagree": 0, "too_close_to_tell": 1}, "mean_difference": -0.14, "mean_absolute_difference_as_percent_of_the_mean_size": 10.3, "mean_absolute_difference_in_changes_between_members_as_percent_of_their_mean_size": null}, "RPBE against r²SCAN+rVV10": {"on_each_member's_sign": {"agree": 2, "disagree": 0}, "on_each_pair's_order": {"agree": 0, "disagree": 0, "too_close_to_tell": 1}, "mean_difference": -0.075, "mean_absolute_difference_as_percent_of_the_mean_size": 5.5, "mean_absolute_difference_in_changes_between_members_as_percent_of_their_mean_size": null}}}, {"quantity": "the reaction energy, in eV"}]}